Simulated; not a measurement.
{"formula": "Zr3Co2Ir", "space_group": "Cmmm", "property": "Mössbauer parameters", "of": {"nucleus": "193Ir"}, "method": {"name": "r²SCAN", "program": "dft", "known_error": "These runs use the DFT code's usual PAW data, as the ground state did."}, "notes": ["The hyperfine field rests on the calculated magnetic order, leaves out its orbital and dipolar parts, which can be as large, and isn't given as a value. It has hardly been tested at this nucleus, and may be several times off.", "Spin–orbit coupling is left out, which can move the gradients at and beside Ir. In our tests it moved some heavy elements' by next to nothing, and Bi's in Bi₂Se₃ by over half.", "The gradients are those of the magnetic state, whose order, uneven filling of the orbitals or slight distortion can give a site a gradient or an asymmetry that the structure's symmetry forbids.", "The remaining notes are on the crystal's structure and ground state.", "r²SCAN can give a metal moments that are too large, or that the real one lacks, and can choose the wrong order."], "structure": {"cell": {"a": 4.566, "b": 13.727, "c": 3.265}, "sites": [["Zr", "2a", 0, 0, 0], ["Zr", "4i", 0, 0.3302, 0], ["Co", "4j", 0, 0.1661, 0.5], ["Ir", "2c", 0.5, 0, 0.5]], "relaxed_in": "r²SCAN", "starting_structure": "a calculated one from the Alexandria database"}, "values": {"sites": {"Ir": {"isomer_shift_mm_per_s": 1.97, "quadrupole_splitting_mm_per_s": 2.44, "Vzz_1e21_V_per_m2": 15.6, "asymmetry": 0.29, "Vzz_axis": "along c", "contact_hyperfine_field_T": null}}}, "ground_state": {"method": "r²SCAN", "program": "dft", "energy_above_hull_meV_per_atom": 0, "magnetic_order": "ferromagnetic"}, "notes_on_the_results": {"notes": ["The parameters are for atoms at rest. Velocities are for the γ ray of 73 keV. The splitting has the sign of eQVzz, for the ground level's tabulated quadrupole moment Q of +751 mb (Stone, IAEA, INDC(NDS)-0833, 2021).", "At Ir the calculation gives a contact hyperfine field of +83.0 T, counted as positive along the crystal's net spin moment.", "By Löwdin's projections in the DFT code, Ir's d orbitals hold 7.99 electrons, and dxy + dx²−y² − (dxz + dyz)/2 − dz² is −0.04, with z along the axis of Vzz. These counts move charge from anions to cations, so they compare only between sites with like neighbours, and to about 0.03 electron. A positive imbalance makes Vzz more positive, but uneven p orbitals, which aren't counted, often outweigh it.", "The isomer shift is against Ir metal, from the density at the nucleus by a straight line that is fitted to the measured shifts of 7 sites. So few sites make the known error itself unsure, and five of them are complex ions, which we calculated in salts of our own choice."]}, "run_times": {"this_property": ["r²SCAN single point with electric field gradients (6 atoms, 3,900 k-points, spin-polarised): 2.1 min on 16 vCPUs (Intel Xeon).", "r²SCAN single point with electric field gradients on a coarser k-mesh as a check (6 atoms, 1,800 k-points, spin-polarised): 3.9 min on 4 vCPUs (Intel Xeon).", "r²SCAN single point (6 atoms, 864 k-points, spin-polarised): 86 s on 4 vCPUs (AMD EPYC).", "Together these used 55 vCPU-minutes."]}}